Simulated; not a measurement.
{"formula": "MgGa2Te3Se", "space_group": "P1", "property": "Raman spectrum", "method": {"name": "harmonic modes at Γ, from force constants by displacements in r²SCAN+rVV10, and Born charges and Raman tensors by perturbation theory in r²SCAN, with Placzek's formula for a powder's areas at 532 nm and 300 K, off resonance", "program": "The DFT code, with our own scripts for the modes, their symmetries and their areas", "known_error": "In our tests on 40 insulators, half of 110 measured Raman lines were met within 1.4%, and nine in ten within 7%; the line of largest area was the one that is measured strongest in 8 of 10 crystals (whose spectra we took from memory), and no efficiency was set against a measured one."}, "notes": ["Strongest means of largest area. Widths aren't calculated, and a narrow line may stand taller.", "Only a few kinds of bond are examined in naming a mode's motion, so it may also stretch others.", "Stability away from Γ wasn't calculated.", "The values leave out spin–orbit coupling.", "The remaining notes are on the crystal's structure and ground state.", "The gap in r²SCAN+rVV10 is typically 20 to 30% too narrow, by our tests.", "With spin–orbit coupling a gap in r²SCAN+rVV10 is usually too narrow, so it needn't be nearer the real one than the gap without."], "caution": "Some of these results are doubtful; see the notes after them.", "values": {"lines_allowed_by_symmetry": 18, "strongest_line_cm-1": 110, "strongest_line_percent_of_area": 30, "strongest_line_efficiency_1e-9_per_cm_per_sr": 3700, "total_efficiency_1e-9_per_cm_per_sr": 13000, "lines": [{"frequency_cm-1": 60, "symmetry": "A", "area_percent_of_strongest": 23, "kinetic_energy_and_motion": "Te 73%"}, {"frequency_cm-1": 65, "symmetry": "A", "area_percent_of_strongest": 19, "kinetic_energy_and_motion": "Te 65%, Se 15%"}, {"frequency_cm-1": 80, "symmetry": "A", "area_percent_of_strongest": 13, "kinetic_energy_and_motion": "Te 67%, Ga 28%"}, {"frequency_cm-1": 85, "symmetry": "A", "area_percent_of_strongest": 20, "kinetic_energy_and_motion": "Te 58%, Ga 21%"}, {"frequency_cm-1": 87, "symmetry": "A", "area_percent_of_strongest": 11, "kinetic_energy_and_motion": "Te 46%, Ga 30%, Se 21%"}, {"frequency_cm-1": 98, "symmetry": "A", "area_percent_of_strongest": 90, "kinetic_energy_and_motion": "Te 71%, Ga 21%"}, {"frequency_cm-1": 110, "symmetry": "A", "area_percent_of_strongest": 100, "kinetic_energy_and_motion": "Se 52%, Te 41%"}, {"frequency_cm-1": 141, "symmetry": "A", "area_percent_of_strongest": 35, "kinetic_energy_and_motion": "Te 64%, Se 30%"}, {"frequency_cm-1": 154, "symmetry": "A", "area_percent_of_strongest": 5, "kinetic_energy_and_motion": "Te 74%, Se 20%"}, {"frequency_cm-1": 185, "symmetry": "A", "area_percent_of_strongest": 6, "kinetic_energy_and_motion": "Ga 61%, Te 35%"}, {"frequency_cm-1": 199, "symmetry": "A", "area_percent_of_strongest": 3, "kinetic_energy_and_motion": "Ga 65%, Te 34%"}, {"frequency_cm-1": 206, "symmetry": "A", "area_percent_of_strongest": 3, "kinetic_energy_and_motion": "Ga 63%, Te 27%"}, {"frequency_cm-1": 214, "symmetry": "A", "area_percent_of_strongest": "<1", "kinetic_energy_and_motion": "Ga 75%, Te 24%"}, {"frequency_cm-1": 224, "symmetry": "A", "area_percent_of_strongest": 1, "kinetic_energy_and_motion": "Ga 50%, Se 37%; stretches Ga–Se"}, {"frequency_cm-1": 229, "symmetry": "A", "area_percent_of_strongest": 5, "kinetic_energy_and_motion": "Ga 63%, Se 27%; stretches Ga–Se"}, {"frequency_cm-1": 241, "symmetry": "A", "area_percent_of_strongest": 2, "kinetic_energy_and_motion": "Mg 82%"}, {"frequency_cm-1": 250, "symmetry": "A", "area_percent_of_strongest": 2, "kinetic_energy_and_motion": "Mg 83%"}, {"frequency_cm-1": 276, "symmetry": "A", "area_percent_of_strongest": 2, "kinetic_energy_and_motion": "Mg 81%; stretches Mg–Se"}], "optical_modes_by_where_symmetry_allows_them": {"Raman and infrared": "18A"}, "mean_electronic_permittivity": 7.33}, "structure": {"cell": {"a": 6.035, "b": 6.106, "c": 7.112, "alpha": 115.06, "beta": 113.86, "gamma": 91.01}, "sites": [["Mg", "1a", 0, 0, 0], ["Ga", "1a", 0.5273, 0.5286, 0.0087], ["Ga", "1a", 0.7612, 0.2862, 0.5197], ["Te", "1a", 0.1496, 0.1425, 0.7354], ["Te", "1a", 0.4024, 0.8855, 0.2875], ["Te", "1a", 0.9106, 0.4336, 0.2848], ["Se", "1a", 0.621, 0.6266, 0.7463]], "relaxed_in": "r²SCAN+rVV10", "starting_structure": "a calculated one from the Open Quantum Materials Database"}, "ground_state": {"method": "r²SCAN+rVV10", "program": "dft", "energy_above_hull_meV_per_atom": 43, "magnetic_order": "none"}, "notes_on_the_results": {"notes": ["The line at 98 cm⁻¹ is 90% as strong as the strongest, so a small error could make them change places.", "In the vibration at 110 cm⁻¹, with the largest move of an atom taken as 0.1 Å, the first-order changes of length include +0.01 to +0.02 Å for Ga–Se (2.44 Å long), +0.03 Å for Mg–Se (2.58 Å long), +0.01 to +0.02 Å for Ga–Te (2.62 to 2.63 Å long) and +0.02 to +0.03 Å for Mg–Te (2.79 to 2.80 Å long).", "For the three strongest lines, the sites with at least 15% of the kinetic energy are: Se (52%) and Te1 (26%) in the A line at 110 cm⁻¹; Te3 (35%), Te2 (34%) and Ga2 (18%) in the A line at 98 cm⁻¹; Se (30%), Te1 (24%), Te2 (21%) and Te3 (20%) in the A line at 141 cm⁻¹. An element's sites are numbered in the structure's order.", "With a least direct gap of only 2.07 eV in r²SCAN+rVV10, the Raman strengths are rough, and in our test a gap of 1.2 eV gave ZnO the wrong strongest line. They grow fast as a gap narrows, so any error in the gap shows in them, and a laser of 2.33 eV that is near the real gap, or above it, gives other strengths, by resonance.", "Polar modes are given at their transverse frequencies, with only the Raman area that is scattered within about 15 cm⁻¹ of those. Their longitudinal and oblique waves scatter at other frequencies, up to 292 cm⁻¹, and are left out of the lines, the total and the shares."]}, "run_times": {"this_property": ["r²SCAN+rVV10 finite-difference Γ-point phonons with their ground state (7 atoms, 96 k-points): 4.1 min on 16 vCPUs (Intel Xeon).", "r²SCAN DFPT permittivity and Born charges with their ground state (7 atoms, 96 k-points, 180-point k-mesh for the density and further k-points of its own for the field's response): 2.5 min on 16 vCPUs (Intel Xeon).", "r²SCAN DFPT Raman tensors and χ⁽²⁾ with their ground state (7 atoms, 4×4×4 k-mesh, 336-point k-mesh for the density and further k-points of its own for the field's response): 12 min on 16 vCPUs (Intel Xeon).", "Together these used 5.0 vCPU-hours."]}}